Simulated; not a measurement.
{"formula": "KNa2TlI4", "space_group": "P2/m", "property": "Bader charges", "method": {"name": "r²SCAN+rVV10, with Bader's analysis of the density", "program": "our DFT code", "known_error": "In our tests on over 100 crystals, our DFT code's and VASP's mean charges of an element differed by 0.01 e in the median, and by about 0.3 e at most, in perchlorates, where our DFT code's match a calculation with all the electrons."}, "notes": ["A Bader charge is not an oxidation state: in a salt it's usually smaller, and in an alloy it also counts how the atoms share the space.", "Our own script averages the atoms' charges, and gives any maximum of the density on a bond between two like atoms of a non-metal or metalloid to those atoms.", "The values leave out spin–orbit coupling.", "The remaining notes are on the crystal's structure and ground state.", "Without spin–orbit coupling, the gap in r²SCAN+rVV10 of a halide of Tl or Pb is typically about 10% too narrow.", "With spin–orbit coupling a gap in r²SCAN+rVV10 is usually too narrow, so it needn't be nearer the real one than the gap without."], "structure": {"cell": {"a": 8.118, "b": 4.686, "c": 8.334, "beta": 108.95}, "sites": [["K", "1a", 0, 0, 0], ["Na", "1f", 0, 0.5, 0.5], ["Na", "1g", 0.5, 0, 0.5], ["Tl", "1e", 0.5, 0.5, 0], ["I", "2m", 0.2408, 0, 0.7239], ["I", "2n", 0.258, 0.5, 0.2753]], "relaxed_in": "r²SCAN+rVV10", "starting_structure": "a calculated one from the Alexandria database"}, "values": {"mean_charges_e": {"K": 0.82, "Na": 0.87, "Tl": 0.58, "I": -0.79}, "mean_basin_volumes_Å3": {"K": 22.4, "Na": 10.5, "Tl": 33.5, "I": 55.8}}, "ground_state": {"method": "r²SCAN+rVV10", "program": "our DFT code", "energy_above_hull_meV_per_atom": 14, "magnetic_order": "none"}, "run_times": {"this_property": ["Our DFT code, r²SCAN+rVV10 single point with Bader charges (8 atoms, 120 k-points): 36 s on 4 vCPUs (Intel Xeon)."]}}